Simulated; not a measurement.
{"material": "amorphous Sn₀.₇Ta₀.₃O₂.₁₅ on GaN", "family": "amorphous insulators on GaN and silicon carbide", "design": {"channel": "GaN", "host": "Sn", "guest": "Ta", "share": 0.3, "nitrogen": 0}, "what": "one periodic stack of amorphous Sn₀.₇Ta₀.₃O₂.₁₅ and GaN(0001), with two interfaces", "formula": "Ga120Sn24Ta10H18N120O82", "method": "Quenched from the melt with the learned potential PET-MAD, and partly relaxed in r²SCAN with the channel's inner planes held. The barriers use this stack's line-up, HSE06 edges for the channel, and dielectric-dependent PBE0 edges for the vibrating glass. The channel is two mirrored halves, whose backs are capped with hydrogen and face each other across a gap.", "check_against_measurements": {"summary": "Barriers for holes were compared with 18 photoemission values from three groups, mostly of simple oxides on GaN. A change of insulator within one group's values was 0.63 eV off, against 1.03 eV for predicting no change, but among the metal oxides alone it was hardly better than predicting no change. Barriers for electrons failed the same check (1.6 eV off, no better than no change), and oxynitrides, the interface's own dipole and the other properties are unchecked.", "properties": {"barrier for holes": {"bar": "missed, with an error in a change of 0.63 eV, where 0.5 was allowed and predicting no change gives 1.03", "least_change_taken_as_resolved": "0.65 eV"}}, "failed": {"barrier for electrons": "an error in a change of 1.63 eV, against a bar of 0.50 and 1.60 for predicting no change"}}, "known_limit": "Against 12 measured cases on GaN and SiC, ten of this method's conduction edges were within about 0.8 eV, as often high as low. MgO's was about 3 eV too low, and that of an oxide of Al and Ti 1.5 eV too high. So a change in the barrier for electrons between insulators was no better than predicting none.", "caveats": ["By our own rule, a cell is partly crystallised if its cations' strongest Bragg peak is over half a perfect crystal's. Glassy ones have 0.15 to 0.4 of it, and some lie between.", "The hybrid's gaps of these glasses can miss those of real films by about 2 eV either way. Silica's is 9.9 eV against a measured 8.9 (Afanas'ev and Stesmans, 2000), and MgO's barriers on GaN are 2.3 eV for holes and 0.1 for electrons, against a measured 1.2 and 2.8 (Supardan and colleagues, 2019)."], "quench_ps": 13.8, "partly_crystallised": false, "strongest_bragg_peak_of_the_cations": 0.263, "barriers_ev": {"electrons": -0.211, "holes": 1.186}, "r2scan_gap_at_one_k_point_ev": 1.744, "largest_force_left_ev_angstrom": 0.101, "structure_from_learned_potential": {"lattice_angstrom": [[9.567, 5.524, 0.0], [-9.567, 5.524, 0.0], [0.0, 0.0, 46.176]], "sites_fractional": [["Ga", 0.0034, 0.5009, 0.6063], ["Ga", 0.1652, 0.8284, 0.6061], ["Ga", 0.001, 0.9972, 0.6077], ["Ga", 0.1603, 0.3266, 0.6091], ["Ga", 0.3341, 0.6674, 0.6052], ["Ga", 0.3298, 0.1615, 0.6081], ["Ga", 0.491, 0.4959, 0.6117], ["Ga", 0.6677, 0.8308, 0.6064], ["Ga", 0.4995, 0.0005, 0.6071], ["Ga", 0.6704, 0.3284, 0.6099], ["Ga", 0.8302, 0.6609, 0.6078], ["Ga", 0.8306, 0.1608, 0.6054], ["N", 0.1677, 0.6654, 0.5919], ["N", 0.3305, 0.9975, 0.5932], ["N", 0.1649, 0.1646, 0.5934], ["N", 0.3278, 0.4943, 0.5944], ["N", 0.5031, 0.835, 0.5931], ["N", 0.5012, 0.3323, 0.5971], ["N", 0.6602, 0.6575, 0.5946], ["N", 0.8346, 0.995, 0.5928], ["N", 0.667, 0.166, 0.5927], ["N", 0.8325, 0.4962, 0.5941], ["N", 0.9968, 0.8283, 0.5937], ["N", 0.9983, 0.3308, 0.5939], ["Ga", 0.1668, 0.6667, 0.5505], ["Ga", 0.3331, 0.0001, 0.5513], ["Ga", 0.1663, 0.1665, 0.5516], ["Ga", 0.3328, 0.4984, 0.5519], ["Ga", 0.5009, 0.8343, 0.5511], ["Ga", 0.5007, 0.3339, 0.5531], ["Ga", 0.6652, 0.6645, 0.552], ["Ga", 0.8338, 0.999, 0.551], ["Ga", 0.6666, 0.1672, 0.5512], ["Ga", 0.8328, 0.4992, 0.5518], ["Ga", 0.9993, 0.8327, 0.5515], ["Ga", 0.0005, 0.3332, 0.5515], ["N", 0.0, 0.5, 0.5375], ["N", 0.1667, 0.8333, 0.5375], ["N", 0.0, 0.0, 0.5375], ["N", 0.1667, 0.3333, 0.5375], ["N", 0.3333, 0.6667, 0.5375], ["N", 0.3333, 0.1667, 0.5375], ["N", 0.5, 0.5, 0.5375], ["N", 0.6667, 0.8333, 0.5375], ["N", 0.5, 0.0, 0.5375], ["N", 0.6667, 0.3333, 0.5375], ["N", 0.8333, 0.6667, 0.5375], ["N", 0.8333, 0.1667, 0.5375], ["Ga", 0.0, 0.5, 0.4951], ["Ga", 0.1667, 0.8333, 0.4951], ["Ga", 0.0, 0.0, 0.4951], ["Ga", 0.1667, 0.3333, 0.4951], ["Ga", 0.3333, 0.6667, 0.4951], ["Ga", 0.3333, 0.1667, 0.4951], ["Ga", 0.5, 0.5, 0.4951], ["Ga", 0.6667, 0.8333, 0.4951], ["Ga", 0.5, 0.0, 0.4951], ["Ga", 0.6667, 0.3333, 0.4951], ["Ga", 0.8333, 0.6667, 0.4951], ["Ga", 0.8333, 0.1667, 0.4951], ["N", 0.1667, 0.6667, 0.4813], ["N", 0.3333, 1.0, 0.4813], ["N", 0.1667, 0.1667, 0.4813], ["N", 0.3333, 0.5, 0.4813], ["N", 0.5, 0.8333, 0.4813], ["N", 0.5, 0.3333, 0.4813], ["N", 0.6667, 0.6667, 0.4813], ["N", 0.8333, 1.0, 0.4813], ["N", 0.6667, 0.1667, 0.4813], ["N", 0.8333, 0.5, 0.4813], ["N", 0.0, 0.8333, 0.4813], ["N", 1.0, 0.3333, 0.4813], ["Ga", 0.1667, 0.6667, 0.4389], ["Ga", 0.3333, 1.0, 0.4389], ["Ga", 0.1667, 0.1667, 0.4389], ["Ga", 0.3333, 0.5, 0.4389], ["Ga", 0.5, 0.8333, 0.4389], ["Ga", 0.5, 0.3333, 0.4389], ["Ga", 0.6667, 0.6667, 0.4389], ["Ga", 0.8333, 1.0, 0.4389], ["Ga", 0.6667, 0.1667, 0.4389], ["Ga", 0.8333, 0.5, 0.4389], ["Ga", 0.0, 0.8333, 0.4389], ["Ga", 1.0, 0.3333, 0.4389], ["N", 0.0, 0.5, 0.425], ["N", 0.1667, 0.8333, 0.425], ["N", 0.0, 0.0, 0.425], ["N", 0.1667, 0.3333, 0.425], ["N", 0.3333, 0.6667, 0.425], ["N", 0.3333, 0.1667, 0.425], ["N", 0.5, 0.5, 0.425], ["N", 0.6667, 0.8333, 0.425], ["N", 0.5, 0.0, 0.425], ["N", 0.6667, 0.3333, 0.425], ["N", 0.8333, 0.6667, 0.425], ["N", 0.8333, 0.1667, 0.425], ["Ga", 0.0, 0.5, 0.3826], ["Ga", 0.1667, 0.8333, 0.3826], ["Ga", 0.0, 0.0, 0.3826], ["Ga", 0.1667, 0.3333, 0.3826], ["Ga", 0.3333, 0.6667, 0.3826], ["Ga", 0.3333, 0.1667, 0.3826], ["Ga", 0.5, 0.5, 0.3826], ["Ga", 0.6667, 0.8333, 0.3826], ["Ga", 0.5, 0.0, 0.3826], ["Ga", 0.6667, 0.3333, 0.3826], ["Ga", 0.8333, 0.6667, 0.3826], ["Ga", 0.8333, 0.1667, 0.3826], ["N", 0.1667, 0.6667, 0.3688], ["N", 0.3333, 1.0, 0.3688], ["N", 0.1667, 0.1667, 0.3688], ["N", 0.3333, 0.5, 0.3688], ["N", 0.5, 0.8333, 0.3688], ["N", 0.5, 0.3333, 0.3688], ["N", 0.6667, 0.6667, 0.3688], ["N", 0.8333, 1.0, 0.3688], ["N", 0.6667, 0.1667, 0.3688], ["N", 0.8333, 0.5, 0.3688], ["N", 0.0, 0.8333, 0.3688], ["N", 1.0, 0.3333, 0.3688], ["H", 0.3333, 1.0, 0.3467], ["H", 0.1667, 0.1667, 0.3467], ["H", 0.3333, 0.5, 0.3467], ["H", 0.5, 0.8333, 0.3467], ["H", 0.6667, 0.6667, 0.3467], ["H", 0.6667, 0.1667, 0.3467], ["H", 0.8333, 0.5, 0.3467], ["H", 0.0, 0.8333, 0.3467], ["H", 1.0, 0.3333, 0.3467], ["Ga", 0.9991, 0.5006, 0.0], ["Ga", 0.1627, 0.8335, 0.001], ["Ga", 0.9928, 0.0009, 0.9999], ["Ga", 0.1611, 0.3319, 0.9992], ["Ga", 0.3313, 0.6654, 0.9992], ["Ga", 0.3296, 0.1646, 0.0015], ["Ga", 0.5003, 0.4992, 0.0008], ["Ga", 0.6625, 0.8298, 0.9997], ["Ga", 0.4966, 0.9979, 0.0007], ["Ga", 0.6627, 0.3299, 0.0], ["Ga", 0.8286, 0.6647, 0.9998], ["Ga", 0.83, 0.1652, 0.9997], ["N", 0.1664, 0.6678, 0.0139], ["N", 0.3293, 0.9975, 0.0148], ["N", 0.1625, 0.1663, 0.0138], ["N", 0.3309, 0.4979, 0.0132], ["N", 0.495, 0.8312, 0.0139], ["N", 0.497, 0.3311, 0.0144], ["N", 0.6656, 0.6649, 0.015], ["N", 0.8279, 0.9983, 0.0141], ["N", 0.6644, 0.1654, 0.0139], ["N", 0.8304, 0.4974, 0.0135], ["N", 0.9941, 0.8335, 0.0136], ["N", 0.9959, 0.3335, 0.0141], ["Ga", 0.1672, 0.6669, 0.0561], ["Ga", 0.333, 0.9995, 0.0566], ["Ga", 0.166, 0.1669, 0.056], ["Ga", 0.3329, 0.4996, 0.0557], ["Ga", 0.4994, 0.8328, 0.0559], ["Ga", 0.5, 0.3333, 0.0564], ["Ga", 0.667, 0.6668, 0.0564], ["Ga", 0.8326, 0.9997, 0.056], ["Ga", 0.6669, 0.1667, 0.056], ["Ga", 0.8331, 0.4996, 0.0559], ["Ga", 0.9988, 0.8334, 0.056], ["Ga", 0.9995, 0.3333, 0.056], ["N", 0.0, 0.5, 0.0701], ["N", 0.1667, 0.8333, 0.0701], ["N", 0.0, 0.0, 0.0701], ["N", 0.1667, 0.3333, 0.0701], ["N", 0.3333, 0.6667, 0.0701], ["N", 0.3333, 0.1667, 0.0701], ["N", 0.5, 0.5, 0.0701], ["N", 0.6667, 0.8333, 0.0701], ["N", 0.5, 0.0, 0.0701], ["N", 0.6667, 0.3333, 0.0701], ["N", 0.8333, 0.6667, 0.0701], ["N", 0.8333, 0.1667, 0.0701], ["Ga", 0.0, 0.5, 0.1125], ["Ga", 0.1667, 0.8333, 0.1125], ["Ga", 0.0, 0.0, 0.1125], ["Ga", 0.1667, 0.3333, 0.1125], ["Ga", 0.3333, 0.6667, 0.1125], ["Ga", 0.3333, 0.1667, 0.1125], ["Ga", 0.5, 0.5, 0.1125], ["Ga", 0.6667, 0.8333, 0.1125], ["Ga", 0.5, 0.0, 0.1125], ["Ga", 0.6667, 0.3333, 0.1125], ["Ga", 0.8333, 0.6667, 0.1125], ["Ga", 0.8333, 0.1667, 0.1125], ["N", 0.1667, 0.6667, 0.1264], ["N", 0.3333, 1.0, 0.1264], ["N", 0.1667, 0.1667, 0.1264], ["N", 0.3333, 0.5, 0.1264], ["N", 0.5, 0.8333, 0.1264], ["N", 0.5, 0.3333, 0.1264], ["N", 0.6667, 0.6667, 0.1264], ["N", 0.8333, 1.0, 0.1264], ["N", 0.6667, 0.1667, 0.1264], ["N", 0.8333, 0.5, 0.1264], ["N", 0.0, 0.8333, 0.1264], ["N", 1.0, 0.3333, 0.1264], ["Ga", 0.1667, 0.6667, 0.1687], ["Ga", 0.3333, 1.0, 0.1687], ["Ga", 0.1667, 0.1667, 0.1687], ["Ga", 0.3333, 0.5, 0.1687], ["Ga", 0.5, 0.8333, 0.1687], ["Ga", 0.5, 0.3333, 0.1687], ["Ga", 0.6667, 0.6667, 0.1687], ["Ga", 0.8333, 1.0, 0.1687], ["Ga", 0.6667, 0.1667, 0.1687], ["Ga", 0.8333, 0.5, 0.1687], ["Ga", 0.0, 0.8333, 0.1687], ["Ga", 1.0, 0.3333, 0.1687], ["N", 0.0, 0.5, 0.1826], ["N", 0.1667, 0.8333, 0.1826], ["N", 0.0, 0.0, 0.1826], ["N", 0.1667, 0.3333, 0.1826], ["N", 0.3333, 0.6667, 0.1826], ["N", 0.3333, 0.1667, 0.1826], ["N", 0.5, 0.5, 0.1826], ["N", 0.6667, 0.8333, 0.1826], ["N", 0.5, 0.0, 0.1826], ["N", 0.6667, 0.3333, 0.1826], ["N", 0.8333, 0.6667, 0.1826], ["N", 0.8333, 0.1667, 0.1826], ["Ga", 0.0, 0.5, 0.225], ["Ga", 0.1667, 0.8333, 0.225], ["Ga", 0.0, 0.0, 0.225], ["Ga", 0.1667, 0.3333, 0.225], ["Ga", 0.3333, 0.6667, 0.225], ["Ga", 0.3333, 0.1667, 0.225], ["Ga", 0.5, 0.5, 0.225], ["Ga", 0.6667, 0.8333, 0.225], ["Ga", 0.5, 0.0, 0.225], ["Ga", 0.6667, 0.3333, 0.225], ["Ga", 0.8333, 0.6667, 0.225], ["Ga", 0.8333, 0.1667, 0.225], ["N", 0.1667, 0.6667, 0.2388], ["N", 0.3333, 1.0, 0.2388], ["N", 0.1667, 0.1667, 0.2388], ["N", 0.3333, 0.5, 0.2388], ["N", 0.5, 0.8333, 0.2388], ["N", 0.5, 0.3333, 0.2388], ["N", 0.6667, 0.6667, 0.2388], ["N", 0.8333, 1.0, 0.2388], ["N", 0.6667, 0.1667, 0.2388], ["N", 0.8333, 0.5, 0.2388], ["N", 0.0, 0.8333, 0.2388], ["N", 1.0, 0.3333, 0.2388], ["H", 0.3333, 1.0, 0.2609], ["H", 0.1667, 0.1667, 0.2609], ["H", 0.3333, 0.5, 0.2609], ["H", 0.5, 0.8333, 0.2609], ["H", 0.6667, 0.6667, 0.2609], ["H", 0.6667, 0.1667, 0.2609], ["H", 0.8333, 0.5, 0.2609], ["H", 0.0, 0.8333, 0.2609], ["H", 1.0, 0.3333, 0.2609], ["Sn", 0.1314, 0.2239, 0.7493], ["Ta", 0.1099, 0.3877, 0.8196], ["O", 0.6516, 0.8141, 0.9616], ["Ta", 0.9553, 0.1721, 0.6776], ["O", 0.9951, 0.8274, 0.6932], ["O", 0.4807, 0.6458, 0.8012], ["O", 0.7881, 0.6749, 0.753], ["O", 0.4121, 0.7903, 0.754], ["O", 0.0003, 0.9834, 0.648], ["O", 0.8379, 0.029, 0.9061], ["O", 0.2677, 0.1237, 0.7005], ["O", 0.2966, 0.152, 0.6475], ["O", 0.8389, 0.1591, 0.9603], ["O", 0.131, 0.2916, 0.6492], ["O", 0.2739, 0.3984, 0.8387], ["O", 0.5603, 0.9057, 0.6911], ["Sn", 0.0037, 0.6763, 0.9348], ["O", 0.369, 0.0188, 0.748], ["O", 0.8586, 0.9974, 0.6928], ["O", 0.2503, 0.1567, 0.8623], ["Sn", 0.4966, 0.5404, 0.8362], ["O", 0.1245, 0.7768, 0.7622], ["O", 0.4883, 0.4215, 0.8683], ["O", 0.004, 0.3326, 0.9115], ["Ta", 0.9575, 0.1597, 0.9318], ["O", 0.84, 0.4755, 0.7924], ["O", 0.6716, 0.1748, 0.7765], ["O", 0.6439, 0.6286, 0.9126], ["O", 0.141, 0.2452, 0.7974], ["O", 0.3252, 0.1469, 0.9617], ["Sn", 0.2867, 0.2202, 0.8194], ["O", 0.9135, 0.2419, 0.8137], ["Ta", 0.6024, 0.1264, 0.8627], ["O", 0.4531, 0.3801, 0.706], ["Sn", 0.187, 0.9806, 0.768], ["O", 0.6354, 0.3219, 0.9597], ["O", 0.5853, 0.1428, 0.9048], ["O", 0.2679, 0.8568, 0.6945], ["O", 0.3304, 0.6475, 0.9584], ["O", 0.8194, 0.1293, 0.6446], ["Sn", 0.6563, 0.1302, 0.6719], ["O", 0.3307, 0.4964, 0.9134], ["O", 0.6525, 0.6879, 0.6946], ["O", 0.2498, 0.0349, 0.8085], ["O", 0.8744, 0.5575, 0.8571], ["O", 0.0996, 0.6036, 0.9069], ["O", 0.0638, 0.456, 0.8531], ["Sn", 0.4377, 0.2095, 0.7285], ["O", 0.8482, 0.2461, 0.6926], ["Ta", 0.4916, 0.1542, 0.9369], ["O", 0.8273, 0.6372, 0.9596], ["O", 0.6719, 0.006, 0.8552], ["O", 0.7905, 0.2851, 0.8739], ["O", 0.5306, 0.5166, 0.9614], ["Ta", 0.6834, 0.8689, 0.8788], ["O", 0.0282, 0.5336, 0.9604], ["O", 0.5519, 0.8234, 0.9084], ["Sn", 0.3556, 0.5995, 0.7654], ["Ta", 0.1947, 0.6784, 0.6745], ["Sn", 0.9353, 0.6587, 0.7745], ["O", 0.056, 0.8518, 0.9088], ["O", 0.3429, 0.6927, 0.6444], ["Ta", 0.9342, 0.461, 0.88], ["O", 0.7177, 0.3291, 0.6497], ["O", 0.7387, 0.934, 0.786], ["O", 0.6957, 0.6263, 0.8202], ["O", 0.5458, 0.6277, 0.7504], ["O", 0.5434, 0.1253, 0.7071], ["O", 0.3171, 0.0477, 0.9125], ["O", 0.4095, 0.0002, 0.8614], ["O", 0.5006, 0.0391, 0.645], ["O", 0.1313, 0.3291, 0.9601], ["Sn", 0.4995, 0.7069, 0.673], ["O", 0.0395, 0.0148, 0.7528], ["Sn", 0.2218, 0.9626, 0.8734], ["O", 0.0374, 0.5816, 0.6971], ["O", 0.2426, 0.4286, 0.7445], ["Sn", 0.891, 0.7362, 0.8424], ["Sn", 0.6378, 0.3312, 0.7931], ["O", 0.1501, 0.1763, 0.915], ["Sn", 0.2994, 0.3047, 0.6751], ["O", 0.6707, 0.8091, 0.6462], ["Sn", 0.3296, 0.3233, 0.8947], ["Sn", 0.4313, 0.9122, 0.7219], ["Sn", 0.1516, 0.0124, 0.9382], ["Sn", 0.8348, 0.82, 0.6728], ["O", 0.5545, 0.7157, 0.8579], ["O", 0.4943, 0.0246, 0.9616], ["O", 0.4931, 0.3299, 0.9188], ["Ta", 0.8085, 0.1286, 0.7827], ["O", 0.6103, 0.2298, 0.8304], ["O", 0.8362, 0.8441, 0.8668], ["O", 0.439, 0.4914, 0.6519], ["O", 0.3192, 0.6387, 0.6962], ["O", 0.122, 0.2473, 0.7022], ["O", 0.9997, 0.0264, 0.9593], ["Sn", 0.1625, 0.4931, 0.9348], ["Sn", 0.6891, 0.7349, 0.784], ["O", 0.7481, 0.4801, 0.7049], ["O", 0.138, 0.8403, 0.9612], ["Sn", 0.8628, 0.5072, 0.6717], ["O", 0.9252, 0.8002, 0.8004], ["O", 0.4795, 0.369, 0.8083], ["Ta", 0.6626, 0.4974, 0.9333], ["O", 0.5925, 0.3663, 0.7525], ["O", 0.8252, 0.6482, 0.6483], ["O", 0.0284, 0.5317, 0.6457], ["O", 0.1685, 0.8176, 0.646], ["O", 0.183, 0.5321, 0.7944], ["Sn", 0.1704, 0.964, 0.6733], ["O", 0.8271, 0.5094, 0.9137], ["Sn", 0.5072, 0.6717, 0.9365], ["O", 0.0947, 0.8157, 0.8486], ["O", 0.3032, 0.2048, 0.7592], ["O", 0.9339, 0.2006, 0.7532], ["Sn", 0.6316, 0.5413, 0.7248]]}, "structure_after_r2scan": {"lattice_angstrom": [[9.567, 5.524, 0.0], [-9.567, 5.524, 0.0], [0.0, 0.0, 46.176]], "sites_fractional": [["Ga", 0.0051, 0.5026, 0.6068], ["Ga", 0.1665, 0.8301, 0.6065], ["Ga", 0.0028, 0.9979, 0.6071], ["Ga", 0.1609, 0.3281, 0.6089], ["Ga", 0.3361, 0.6686, 0.6058], ["Ga", 0.3312, 0.1634, 0.6084], ["Ga", 0.491, 0.4954, 0.6117], ["Ga", 0.6684, 0.8326, 0.6064], ["Ga", 0.5014, 0.003, 0.6074], ["Ga", 0.6714, 0.3314, 0.6099], ["Ga", 0.8318, 0.6631, 0.6082], ["Ga", 0.8327, 0.1633, 0.6058], ["N", 0.1698, 0.6673, 0.5925], ["N", 0.332, 0.9992, 0.5937], ["N", 0.1667, 0.1664, 0.5936], ["N", 0.3286, 0.4959, 0.5945], ["N", 0.5039, 0.8365, 0.5934], ["N", 0.502, 0.3331, 0.5969], ["N", 0.6613, 0.6594, 0.5951], ["N", 0.836, 0.9974, 0.5932], ["N", 0.6688, 0.1684, 0.5931], ["N", 0.8343, 0.4984, 0.5945], ["N", 0.9984, 0.8287, 0.5935], ["N", 0.9997, 0.3329, 0.5939], ["Ga", 0.1671, 0.6669, 0.5508], ["Ga", 0.3332, 0.0002, 0.5515], ["Ga", 0.1667, 0.1669, 0.5515], ["Ga", 0.3327, 0.4988, 0.552], ["Ga", 0.5008, 0.8344, 0.5512], ["Ga", 0.5007, 0.3338, 0.5529], ["Ga", 0.6654, 0.6647, 0.5522], ["Ga", 0.8339, 0.9996, 0.5511], ["Ga", 0.6668, 0.1675, 0.5513], ["Ga", 0.833, 0.4995, 0.5519], ["Ga", 0.9996, 0.8325, 0.5514], ["Ga", 0.0007, 0.3336, 0.5515], ["N", 0.0, 0.5, 0.5375], ["N", 0.1667, 0.8333, 0.5375], ["N", 0.0, 0.0, 0.5375], ["N", 0.1667, 0.3333, 0.5375], ["N", 0.3333, 0.6667, 0.5375], ["N", 0.3333, 0.1667, 0.5375], ["N", 0.5, 0.5, 0.5375], ["N", 0.6667, 0.8333, 0.5375], ["N", 0.5, 0.0, 0.5375], ["N", 0.6667, 0.3333, 0.5375], ["N", 0.8333, 0.6667, 0.5375], ["N", 0.8333, 0.1667, 0.5375], ["Ga", 0.0, 0.5, 0.4951], ["Ga", 0.1667, 0.8333, 0.4951], ["Ga", 0.0, 0.0, 0.4951], ["Ga", 0.1667, 0.3333, 0.4951], ["Ga", 0.3333, 0.6667, 0.4951], ["Ga", 0.3333, 0.1667, 0.4951], ["Ga", 0.5, 0.5, 0.4951], ["Ga", 0.6667, 0.8333, 0.4951], ["Ga", 0.5, 0.0, 0.4951], ["Ga", 0.6667, 0.3333, 0.4951], ["Ga", 0.8333, 0.6667, 0.4951], ["Ga", 0.8333, 0.1667, 0.4951], ["N", 0.1667, 0.6667, 0.4813], ["N", 0.3333, 1.0, 0.4813], ["N", 0.1667, 0.1667, 0.4813], ["N", 0.3333, 0.5, 0.4813], ["N", 0.5, 0.8333, 0.4813], ["N", 0.5, 0.3333, 0.4813], ["N", 0.6667, 0.6667, 0.4813], ["N", 0.8333, 1.0, 0.4813], ["N", 0.6667, 0.1667, 0.4813], ["N", 0.8333, 0.5, 0.4813], ["N", 0.0, 0.8333, 0.4813], ["N", 1.0, 0.3333, 0.4813], ["Ga", 0.1667, 0.6667, 0.4389], ["Ga", 0.3333, 1.0, 0.4389], ["Ga", 0.1667, 0.1667, 0.4389], ["Ga", 0.3333, 0.5, 0.4389], ["Ga", 0.5, 0.8333, 0.4389], ["Ga", 0.5, 0.3333, 0.4389], ["Ga", 0.6667, 0.6667, 0.4389], ["Ga", 0.8333, 1.0, 0.4389], ["Ga", 0.6667, 0.1667, 0.4389], ["Ga", 0.8333, 0.5, 0.4389], ["Ga", 0.0, 0.8333, 0.4389], ["Ga", 1.0, 0.3333, 0.4389], ["N", 0.0, 0.5, 0.425], ["N", 0.1667, 0.8333, 0.425], ["N", 0.0, 0.0, 0.425], ["N", 0.1667, 0.3333, 0.425], ["N", 0.3333, 0.6667, 0.425], ["N", 0.3333, 0.1667, 0.425], ["N", 0.5, 0.5, 0.425], ["N", 0.6667, 0.8333, 0.425], ["N", 0.5, 0.0, 0.425], ["N", 0.6667, 0.3333, 0.425], ["N", 0.8333, 0.6667, 0.425], ["N", 0.8333, 0.1667, 0.425], ["Ga", 0.0, 0.5, 0.3826], ["Ga", 0.1667, 0.8333, 0.3826], ["Ga", 0.0, 0.0, 0.3826], ["Ga", 0.1667, 0.3333, 0.3826], ["Ga", 0.3333, 0.6667, 0.3826], ["Ga", 0.3333, 0.1667, 0.3826], ["Ga", 0.5, 0.5, 0.3826], ["Ga", 0.6667, 0.8333, 0.3826], ["Ga", 0.5, 0.0, 0.3826], ["Ga", 0.6667, 0.3333, 0.3826], ["Ga", 0.8333, 0.6667, 0.3826], ["Ga", 0.8333, 0.1667, 0.3826], ["N", 0.1667, 0.6667, 0.3688], ["N", 0.3333, 1.0, 0.3688], ["N", 0.1667, 0.1667, 0.3688], ["N", 0.3333, 0.5, 0.3688], ["N", 0.5, 0.8333, 0.3688], ["N", 0.5, 0.3333, 0.3688], ["N", 0.6667, 0.6667, 0.3688], ["N", 0.8333, 1.0, 0.3688], ["N", 0.6667, 0.1667, 0.3688], ["N", 0.8333, 0.5, 0.3688], ["N", 0.0, 0.8333, 0.3688], ["N", 1.0, 0.3333, 0.3688], ["H", 0.3333, 1.0, 0.3467], ["H", 0.1667, 0.1667, 0.3467], ["H", 0.3333, 0.5, 0.3467], ["H", 0.5, 0.8333, 0.3467], ["H", 0.6667, 0.6667, 0.3467], ["H", 0.6667, 0.1667, 0.3467], ["H", 0.8333, 0.5, 0.3467], ["H", 0.0, 0.8333, 0.3467], ["H", 1.0, 0.3333, 0.3467], ["Ga", 0.0022, 0.5031, 0.0003], ["Ga", 0.1675, 0.837, 0.0008], ["Ga", 0.9982, 0.0047, 0.9992], ["Ga", 0.1657, 0.3357, 0.9993], ["Ga", 0.3351, 0.6695, 0.9993], ["Ga", 0.3324, 0.1665, 0.9999], ["Ga", 0.5029, 0.5027, 0.0003], ["Ga", 0.6664, 0.8335, 1.0], ["Ga", 0.5003, 0.0017, 0.9996], ["Ga", 0.6652, 0.3324, 0.9993], ["Ga", 0.8305, 0.666, 0.0008], ["Ga", 0.8346, 0.1685, 0.9994], ["N", 0.1696, 0.6707, 0.0139], ["N", 0.3342, 0.0019, 0.0142], ["N", 0.1674, 0.1695, 0.0134], ["N", 0.3347, 0.5019, 0.0131], ["N", 0.4988, 0.8357, 0.0136], ["N", 0.4992, 0.3333, 0.0134], ["N", 0.6675, 0.6674, 0.0149], ["N", 0.833, 0.0018, 0.0137], ["N", 0.6677, 0.1682, 0.0131], ["N", 0.8325, 0.4983, 0.0136], ["N", 0.9976, 0.8362, 0.0132], ["N", 0.9998, 0.3362, 0.014], ["Ga", 0.1676, 0.6673, 0.0561], ["Ga", 0.3338, 0.0003, 0.0562], ["Ga", 0.1668, 0.1672, 0.0558], ["Ga", 0.3334, 0.5002, 0.0557], ["Ga", 0.4996, 0.8336, 0.0558], ["Ga", 0.4999, 0.3334, 0.0559], ["Ga", 0.6669, 0.667, 0.0565], ["Ga", 0.8334, 0.0002, 0.0559], ["Ga", 0.6671, 0.167, 0.0557], ["Ga", 0.8331, 0.4993, 0.056], ["Ga", 0.9993, 0.834, 0.0559], ["Ga", 0.9998, 0.3336, 0.056], ["N", 0.0, 0.5, 0.0701], ["N", 0.1667, 0.8333, 0.0701], ["N", 0.0, 0.0, 0.0701], ["N", 0.1667, 0.3333, 0.0701], ["N", 0.3333, 0.6667, 0.0701], ["N", 0.3333, 0.1667, 0.0701], ["N", 0.5, 0.5, 0.0701], ["N", 0.6667, 0.8333, 0.0701], ["N", 0.5, 0.0, 0.0701], ["N", 0.6667, 0.3333, 0.0701], ["N", 0.8333, 0.6667, 0.0701], ["N", 0.8333, 0.1667, 0.0701], ["Ga", 0.0, 0.5, 0.1125], ["Ga", 0.1667, 0.8333, 0.1125], ["Ga", 0.0, 0.0, 0.1125], ["Ga", 0.1667, 0.3333, 0.1125], ["Ga", 0.3333, 0.6667, 0.1125], ["Ga", 0.3333, 0.1667, 0.1125], ["Ga", 0.5, 0.5, 0.1125], ["Ga", 0.6667, 0.8333, 0.1125], ["Ga", 0.5, 0.0, 0.1125], ["Ga", 0.6667, 0.3333, 0.1125], ["Ga", 0.8333, 0.6667, 0.1125], ["Ga", 0.8333, 0.1667, 0.1125], ["N", 0.1667, 0.6667, 0.1264], ["N", 0.3333, 1.0, 0.1264], ["N", 0.1667, 0.1667, 0.1264], ["N", 0.3333, 0.5, 0.1264], ["N", 0.5, 0.8333, 0.1264], ["N", 0.5, 0.3333, 0.1264], ["N", 0.6667, 0.6667, 0.1264], ["N", 0.8333, 1.0, 0.1264], ["N", 0.6667, 0.1667, 0.1264], ["N", 0.8333, 0.5, 0.1264], ["N", 0.0, 0.8333, 0.1264], ["N", 1.0, 0.3333, 0.1264], ["Ga", 0.1667, 0.6667, 0.1687], ["Ga", 0.3333, 1.0, 0.1687], ["Ga", 0.1667, 0.1667, 0.1687], ["Ga", 0.3333, 0.5, 0.1687], ["Ga", 0.5, 0.8333, 0.1687], ["Ga", 0.5, 0.3333, 0.1687], ["Ga", 0.6667, 0.6667, 0.1687], ["Ga", 0.8333, 1.0, 0.1687], ["Ga", 0.6667, 0.1667, 0.1687], ["Ga", 0.8333, 0.5, 0.1687], ["Ga", 0.0, 0.8333, 0.1687], ["Ga", 1.0, 0.3333, 0.1687], ["N", 0.0, 0.5, 0.1826], ["N", 0.1667, 0.8333, 0.1826], ["N", 0.0, 0.0, 0.1826], ["N", 0.1667, 0.3333, 0.1826], ["N", 0.3333, 0.6667, 0.1826], ["N", 0.3333, 0.1667, 0.1826], ["N", 0.5, 0.5, 0.1826], ["N", 0.6667, 0.8333, 0.1826], ["N", 0.5, 0.0, 0.1826], ["N", 0.6667, 0.3333, 0.1826], ["N", 0.8333, 0.6667, 0.1826], ["N", 0.8333, 0.1667, 0.1826], ["Ga", 0.0, 0.5, 0.225], ["Ga", 0.1667, 0.8333, 0.225], ["Ga", 0.0, 0.0, 0.225], ["Ga", 0.1667, 0.3333, 0.225], ["Ga", 0.3333, 0.6667, 0.225], ["Ga", 0.3333, 0.1667, 0.225], ["Ga", 0.5, 0.5, 0.225], ["Ga", 0.6667, 0.8333, 0.225], ["Ga", 0.5, 0.0, 0.225], ["Ga", 0.6667, 0.3333, 0.225], ["Ga", 0.8333, 0.6667, 0.225], ["Ga", 0.8333, 0.1667, 0.225], ["N", 0.1667, 0.6667, 0.2388], ["N", 0.3333, 1.0, 0.2388], ["N", 0.1667, 0.1667, 0.2388], ["N", 0.3333, 0.5, 0.2388], ["N", 0.5, 0.8333, 0.2388], ["N", 0.5, 0.3333, 0.2388], ["N", 0.6667, 0.6667, 0.2388], ["N", 0.8333, 1.0, 0.2388], ["N", 0.6667, 0.1667, 0.2388], ["N", 0.8333, 0.5, 0.2388], ["N", 0.0, 0.8333, 0.2388], ["N", 1.0, 0.3333, 0.2388], ["H", 0.3333, 1.0, 0.2609], ["H", 0.1667, 0.1667, 0.2609], ["H", 0.3333, 0.5, 0.2609], ["H", 0.5, 0.8333, 0.2609], ["H", 0.6667, 0.6667, 0.2609], ["H", 0.6667, 0.1667, 0.2609], ["H", 0.8333, 0.5, 0.2609], ["H", 0.0, 0.8333, 0.2609], ["H", 1.0, 0.3333, 0.2609], ["Sn", 0.1358, 0.2384, 0.7496], ["Ta", 0.1201, 0.4164, 0.8185], ["O", 0.6589, 0.8238, 0.9616], ["Ta", 0.9594, 0.1948, 0.6788], ["O", 0.9993, 0.8393, 0.6945], ["O", 0.4875, 0.6653, 0.7994], ["O", 0.7899, 0.6959, 0.7532], ["O", 0.4229, 0.8137, 0.7551], ["O", 0.0069, 0.9784, 0.647], ["O", 0.8561, 0.043, 0.9056], ["O", 0.2672, 0.136, 0.7016], ["O", 0.3012, 0.1558, 0.6482], ["O", 0.8522, 0.1705, 0.9599], ["O", 0.1306, 0.2943, 0.6494], ["O", 0.297, 0.4352, 0.8316], ["O", 0.5708, 0.9299, 0.6938], ["Sn", 0.0056, 0.6837, 0.9367], ["O", 0.3666, 0.0358, 0.7506], ["O", 0.8695, 0.0154, 0.6914], ["O", 0.2761, 0.2005, 0.8582], ["Sn", 0.5214, 0.5708, 0.8349], ["O", 0.1292, 0.7895, 0.7543], ["O", 0.5021, 0.4564, 0.8682], ["O", 0.0228, 0.345, 0.9116], ["Ta", 0.9749, 0.1741, 0.932], ["O", 0.8562, 0.492, 0.788], ["O", 0.6786, 0.19, 0.7743], ["O", 0.6549, 0.6412, 0.913], ["O", 0.1334, 0.2569, 0.7971], ["O", 0.329, 0.1464, 0.9594], ["Sn", 0.3044, 0.2582, 0.8134], ["O", 0.9221, 0.2724, 0.8117], ["Ta", 0.6359, 0.1564, 0.8619], ["O", 0.4574, 0.3914, 0.7063], ["Sn", 0.1785, 0.9762, 0.7726], ["O", 0.6344, 0.3239, 0.9586], ["O", 0.5946, 0.1571, 0.9028], ["O", 0.2751, 0.872, 0.6947], ["O", 0.3396, 0.6594, 0.9583], ["O", 0.8281, 0.1487, 0.6454], ["Sn", 0.6553, 0.1421, 0.673], ["O", 0.3412, 0.5139, 0.9128], ["O", 0.6584, 0.703, 0.6943], ["O", 0.2636, 0.0609, 0.8112], ["O", 0.886, 0.5807, 0.8545], ["O", 0.1076, 0.6172, 0.9075], ["O", 0.0815, 0.4832, 0.8526], ["Sn", 0.4329, 0.2235, 0.7307], ["O", 0.8468, 0.266, 0.6932], ["Ta", 0.4935, 0.1578, 0.9353], ["O", 0.8256, 0.6325, 0.961], ["O", 0.7055, 0.0361, 0.855], ["O", 0.8155, 0.3142, 0.875], ["O", 0.5342, 0.5237, 0.9606], ["Ta", 0.7098, 0.8939, 0.8782], ["O", 0.0327, 0.5388, 0.9607], ["O", 0.5718, 0.8386, 0.9068], ["Sn", 0.3552, 0.6177, 0.7643], ["Ta", 0.2009, 0.6906, 0.6751], ["Sn", 0.9435, 0.6698, 0.7687], ["O", 0.0187, 0.8415, 0.9137], ["O", 0.3481, 0.6978, 0.6454], ["Ta", 0.9515, 0.4951, 0.8794], ["O", 0.7118, 0.3365, 0.6508], ["O", 0.7541, 0.9565, 0.7849], ["O", 0.726, 0.6707, 0.8159], ["O", 0.5436, 0.6445, 0.7476], ["O", 0.5402, 0.142, 0.708], ["O", 0.3184, 0.0492, 0.9078], ["O", 0.4449, 0.0297, 0.8551], ["O", 0.505, 0.0377, 0.6457], ["O", 0.1458, 0.3421, 0.96], ["Sn", 0.5117, 0.7374, 0.6747], ["O", 0.0527, 0.0309, 0.7538], ["Sn", 0.2671, 0.0153, 0.8636], ["O", 0.0447, 0.5908, 0.6974], ["O", 0.2456, 0.4437, 0.7445], ["Sn", 0.9211, 0.7658, 0.8402], ["Sn", 0.6558, 0.3513, 0.7919], ["O", 0.1653, 0.1886, 0.9136], ["Sn", 0.3039, 0.3127, 0.6747], ["O", 0.6762, 0.8256, 0.6466], ["Sn", 0.3428, 0.3444, 0.8942], ["Sn", 0.4328, 0.9343, 0.7235], ["Sn", 0.1543, 0.0118, 0.935], ["Sn", 0.8426, 0.8314, 0.6725], ["O", 0.5803, 0.7477, 0.8549], ["O", 0.5008, 0.031, 0.9599], ["O", 0.4999, 0.3387, 0.9168], ["Ta", 0.8197, 0.1507, 0.7816], ["O", 0.6478, 0.265, 0.8296], ["O", 0.8606, 0.8722, 0.8633], ["O", 0.4404, 0.4867, 0.6512], ["O", 0.3314, 0.6615, 0.6979], ["O", 0.1294, 0.2673, 0.7024], ["O", 0.0172, 0.0433, 0.959], ["Sn", 0.172, 0.5057, 0.9352], ["Sn", 0.6815, 0.7549, 0.7807], ["O", 0.7709, 0.5138, 0.707], ["O", 0.1524, 0.8477, 0.9611], ["Sn", 0.8662, 0.5123, 0.6722], ["O", 0.995, 0.8191, 0.7992], ["O", 0.5081, 0.3991, 0.8083], ["Ta", 0.6677, 0.5055, 0.9331], ["O", 0.5975, 0.3826, 0.7522], ["O", 0.8305, 0.6554, 0.6489], ["O", 0.0302, 0.534, 0.6464], ["O", 0.1713, 0.8223, 0.6468], ["O", 0.1844, 0.5586, 0.7924], ["Sn", 0.1735, 0.9731, 0.6739], ["O", 0.8345, 0.5209, 0.9129], ["Sn", 0.5179, 0.6864, 0.9357], ["O", 0.1137, 0.8356, 0.8553], ["O", 0.3123, 0.2338, 0.7635], ["O", 0.9388, 0.2149, 0.7509], ["Sn", 0.6336, 0.5543, 0.7244]]}, "definitions": "The barrier for holes is the channel's valence edge less the insulator's, and that for electrons is the insulator's conduction edge less the channel's. By our own rule, the glass's valence edge passes over one filled level for every 20 anions, which in oxides usually puts it 0.2 to 0.7 eV under the highest, and with nitrogen can put it further. Its conduction edge passes over up to as many empty levels that are spread over fewer than ten atoms.", "run_times": ["r²SCAN and HSE06 on the channel's crystal (4 atoms): 11 s on 16 vCPUs (Intel Xeon).", "melt, quench and vibrations of the glass with PET-MAD, 6 runs (104 atoms): 1,802 to 2,399 s each on 4 vCPUs (AMD EPYC).", "r²SCAN relaxation of the glass in the DFT code, 6 runs (104 atoms): 273 to 554 s each on 16 vCPUs (Intel Xeon).", "levels of the glass in the DFT code, once with HSE06 and twice with dielectric-dependent PBE0, 6 runs (104 atoms): 422 to 854 s each on 16 vCPUs (Intel Xeon).", "melt and quench of the insulator on the channel with PET-MAD, 10 runs (284 atoms): 548 to 3,017 s each on 16 vCPUs (AMD EPYC, Intel Xeon).", "r²SCAN relaxation of the stack in the DFT code, 10 runs (374 atoms): 491 to 1,434 s each on 16 vCPUs (Intel Xeon)."]}